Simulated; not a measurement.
{"formula": "Ca4Ag3Au", "space_group": "P4/mmm", "property": "orbital make-up of the electronic states", "method": {"name": "r²SCAN, with Löwdin's projections of the states", "program": "our DFT code", "known_error": "In our tests on 61 crystals, our DFT code and VASP agreed within 0.05 eV on a centre and 1 point on a share nine times in ten, but another choice of orbitals often changes a share by 10 to 60% of itself, and typically moves a centre by 0.1 eV, or by 0.3 for an early metal's d and 0.7 for a metal's p."}, "notes": ["Our DFT code projects the states on free atoms' orbitals, made orthogonal by Löwdin's method, and our own script averages over energy, so counts and shares are approximate.", "A shell's centre is the mean energy of the middle 80% of its filled states, over all its element's atoms, and its marks are the means around their 10% and 90% points. Its count includes its share of the bonds, so a formally empty shell has one too.", "Energies are from the Fermi level, and states are counted down to −12 eV. A shell may have gaps between its marks, so its centre is a mean and needn't be a level. Weight in a distant band can pull a mark far out, and the centre too.", "Densities of states are of both spins, and are converged to about 5%, except beside narrow peaks and in dips. Those at the Fermi level are averaged over about 0.1 eV, so beside a steep edge they take in its tail.", "The empty d shell of Ca is projected on for the shares, and not for the counts.", "The d shell of Ca is wide enough to take in part of the neighbours' states, so its weight at the Fermi level can be too high.", "These states are calculated without spin–orbit coupling, which would split Au 5d."], "caution": "Some of these results are doubtful; see the notes after them.", "structure": {"cell": {"a": 3.674, "c": 14.585}, "sites": [["Ca", "2g", 0, 0, 0.1264], ["Ca", "2g", 0, 0, 0.3807], ["Ag", "1c", 0.5, 0.5, 0], ["Ag", "2h", 0.5, 0.5, 0.2515], ["Au", "1d", 0.5, 0.5, 0.5]], "relaxed_in": "r²SCAN", "starting_structure": "a calculated one from the Alexandria database"}, "values": {"filled_shells": {"Ag 4d": {"electrons_per_atom": 9.9, "centre_eV": -5.06, "lower_mark_eV": -5.3, "upper_mark_eV": -4.7}, "Au 5d": {"electrons_per_atom": 9.9, "centre_eV": -4.76, "lower_mark_eV": -5.2, "upper_mark_eV": -4.2}}, "states_at_the_fermi_level_per_eV_per_atom": 0.77, "mean_states_per_eV_per_atom_in_ranges_from_the_fermi_level": {"−1.5 to 0 eV": 0.34, "−0.3 to 0 eV": 0.62, "0 to 0.3 eV": 0.76, "0 to 1.5 eV": 0.6}, "shares_at_the_fermi_level_percent": {"Ca 3d": 53, "Ag 4d": 1, "Au 5d": 1, "the rest": 44}, "states_at_the_fermi_level_per_eV_per_atom_of_its_element": {"Ca 3d": 0.82, "Ag 4d": 0.031, "Au 5d": 0.049}}, "ground_state": {"method": "r²SCAN", "program": "our DFT code", "energy_above_hull_meV_per_atom": 32, "magnetic_order": "none"}, "notes_on_the_results": {"notes": ["Within 1.5 eV of the Fermi level the density of states, per eV and atom and averaged over about 0.1 eV, is highest (0.80) at +0.05 eV. Within 1.5 eV of the Fermi level it is lowest (0.21) at −1.30 eV.", "The rest of the states lies in shells that aren't named, such as most elements' outer s, or in no orbital, as between the atoms. At the Fermi level it is so large that the named shells are a poor description. Most metals' empty p shells aren't projected on, so their neighbours' counts and shares take in part of that weight.", "The remaining notes are on the crystal's structure and ground state.", "Another structure of this formula, one from OQMD in space group Pmm2, lies 30 meV per atom below the crystal."]}, "run_times": {"this_property": ["Our DFT code, r²SCAN single point with density of states, 2 runs (8 atoms, 300 k-points, 1,620-point k-mesh for the density of states): 14 s each on 16 vCPUs (AMD EPYC).", "Of these, the runs added for the analysis of the shells (methods run: r²SCAN) used 3.7 vCPU-minutes.", "Of these, the runs added for the analysis of the Fermi level (methods run: r²SCAN) used 3.7 vCPU-minutes.", "A calculation may also rest on runs that weren't added for it."]}}